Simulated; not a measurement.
{"formula": "Ti2S3", "space_group": "C2/c", "property": "altermagnetism and spin splitting", "method": {"name": "r²SCAN", "program": "dft", "known_error": "Its classing of a given order agreed with a second analysis for all 137 antiferromagnets in our tests, so it is as sure as the calculated order and structure."}, "notes": ["The remaining notes are on the crystal's structure and ground state.", "The crystal lies 47 meV per atom above another structure of this formula, one built by analogy with a form of Hf₂Se₃, in space group Cc."], "caution": "The crystal's structure or ground state is in some doubt; see the notes after the results.", "structure": {"cell": {"a": 10.379, "b": 5.971, "c": 11.785, "beta": 106.87}, "sites": [["Ti", "8f", 0.0458, 0.0838, 0.8832], ["Ti", "8f", 0.125, 0.4156, 0.1209], ["S", "4c", 0.25, 0.25, 0], ["S", "4e", 0, 0.5873, 0.25], ["S", "8f", 0.0879, 0.2529, 0.4989], ["S", "8f", 0.1639, 0.0795, 0.2477]], "relaxed_in": "r²SCAN", "starting_structure": "a calculated one from the Materials Project"}, "values": {"is_altermagnet": false, "largest_spin_moment_within_a_sphere_μB": 0.28}, "ground_state": {"method": "r²SCAN", "program": "dft", "energy_above_hull_meV_per_atom": 47, "magnetic_order": "antiferromagnetic", "kind_of_order_is_decided_in_this_method": false}, "notes_on_the_results": {"notes": ["In the calculated order, spins are opposed in all of the Ti1–Ti1 pairs at 3.01 Å and in none at 3.32 Å. An element's sites are numbered as they come in the structure. The real crystal's pattern can be another.", "It isn't an altermagnet, since a translation takes one spin's atoms to the other's, which makes the two spins' bands the same at every k-point. None of the orders that were searched is one.", "The remaining notes are on the crystal's structure and ground state.", "The magnetic order is undecided, since the lowest states are too close to rank with confidence. DFT often gives a metal weak moments that the real one lacks, so this one's may not be real."]}}